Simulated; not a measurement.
{"formula": "Zn(BF4)2", "space_group": "C2/c", "property": "band gap under pressure", "method": {"name": "r²SCAN+rVV10, from cells of slightly less and more volume with the shape and atoms relaxed, at 0 K", "program": "dft", "known_error": "In our tests of r²SCAN on nine mostly stiff crystals without moments, the gap's dE/d ln V was on average 1.0 eV from the measured one and its dE/dP 7 meV per GPa, though a soft crystal's error per GPa can be many times that."}, "notes": ["Its molecules, chains or layers are only weakly bound to one another, so the modulus, and any slope per GPa, is rough.", "The remaining notes are on the crystal's structure and ground state.", "The gap of a halide in r²SCAN+rVV10 is typically 25 to 35% too narrow, by our tests."], "caution": "Some of these results are doubtful; see the notes after them.", "values": {"gap_slope_with_pressure_meV_per_GPa": -83.7, "gap_slope_with_log_volume_eV": 0.75, "least_direct_gap_slope_with_log_volume_eV": 0.75, "hydrostatic_bulk_modulus_GPa": 8.9}, "structure": {"cell": {"a": 12.189, "b": 6.234, "c": 8.811, "beta": 131.39}, "sites": [["Zn", "4e", 0, -0.0259, 0.25], ["B", "8f", 0.0929, 0.258, 0.537], ["F", "8f", 0.0534, 0.2255, 0.1468], ["F", "8f", 0.096, 0.2344, 0.7019], ["F", "8f", 0.1675, 0.0789, 0.5389], ["F", "8f", 0.1484, 0.4477, 0.5459]], "relaxed_in": "r²SCAN+rVV10", "starting_structure": "a calculated one from the Alexandria database"}, "ground_state": {"method": "r²SCAN+rVV10", "program": "dft", "energy_above_hull_meV_per_atom": 40, "band_gap_eV": 7.12, "magnetic_order": "none"}, "notes_on_the_results": {"notes": ["With 2% less and more volume (steps of 0.02 in ln V), and the shape and atoms relaxed, the pressure changes by +0.17 and −0.19 GPa, which is a bulk modulus of 8.9 GPa. Each 1% of volume changes a by −0.39%, b by 1.07% and c by 0.10%, and the angles too.", "The r²SCAN+rVV10 gap changes by −14 meV when squeezed and by +16 meV when stretched, so dE/d ln V is 0.75 eV and dE/dP is −83.7 meV per GPa.", "The gap stays direct, so the least direct gap has nearly the same slope.", "A slope of under 1 eV in the volume is within the method's error, so even its sign is unsure.", "The remaining notes are on the crystal's structure and ground state.", "The crystal lies 40 meV per atom above another structure of this formula, one from our own calculations in space group P-3."]}, "run_times": {"this_property": ["r²SCAN+rVV10 relaxation in a fixed cell, 9 runs (22 atoms, 144 k-points): from 12 s (1 step) to 35 s (5 steps) on 16 vCPUs (AMD EPYC), summing to 3.1 min.", "r²SCAN+rVV10 single point with band energies, 3 runs (22 atoms, 45 k-points, bands at 59 k-points): 8 to 10 s each on 16 vCPUs (AMD EPYC), summing to 26 s.", "Together these used 57 vCPU-minutes."]}}